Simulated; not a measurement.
{"formula": "RbCrOsO6", "space_group": "P312", "property": "band gap", "method": {"name": "HSE06, without phonons or spin–orbit coupling, but for the values that name the coupling", "program": "dft", "known_error": "In our tests on 44 magnetic insulators of 3d metals, HSE06 missed the measured gap, mostly an edge of absorption, by 0.7 eV on average, and was usually too wide."}, "notes": ["Whether the gap is direct is judged in the zone of the magnetic cell, which is 4 times as large as the crystal's primitive cell and folds its bands.", "HSE06 can hold up moments and open a false gap in a compound that is really a metal, as many with one d electron or a mixed valence are.", "That is with the moments along c, and is only an estimate, since a magnet's band edges may be other states in the two methods.", "The remaining notes are on the crystal's structure and ground state.", "r²SCAN can choose the wrong magnetic order, or give one to a crystal that really has none."], "caution": "The crystal's structure or ground state is in some doubt; see the notes after the results.", "structure": {"cell": {"a": 5.116, "c": 6.22}, "sites": [["Rb", "1a", 0, 0, 0], ["Cr", "1d", "1/3", "2/3", 0.5], ["Os", "1f", "2/3", "1/3", 0.5], ["O", "6l", 0.3955, 0.0083, 0.6678]], "relaxed_in": "r²SCAN", "starting_structure": "a calculated one from the Alexandria database"}, "values": {"band_gap_eV": 1.2, "gap_type": "indirect", "least_direct_gap_eV": 1.24, "band_gap_with_spin_orbit_eV": 1.13}, "ground_state": {"method": "r²SCAN", "program": "dft", "energy_above_hull_meV_per_atom": 103, "band_gap_eV": 0.33, "band_gap_with_spin_orbit_eV": 0.26, "magnetic_order": "antiferromagnetic", "kind_of_order_is_decided_in_this_method": false}, "notes_on_the_results": {"notes": ["The gap with spin–orbit coupling is HSE06's, less the 0.07 eV that the coupling takes from the gap in r²SCAN on this structure.", "The coupling changes the ground state's gap by at most a third, and on average narrows its direct gaps by under a third of the least one, so the bands are taken not to be inverted by it.", "The remaining notes are on the crystal's structure and ground state.", "The magnetic order is undecided, since the states that were compared may fill their orbitals differently.", "In its magnetic order, a distortion shifts atoms by up to 0.02 Å, which is averaged out in the structure that is given.", "The ground state's band edges weren't searched for again with spin–orbit coupling, so its gap with that may be too wide."]}, "run_times": {"this_property": ["HSE06 single point with band energies (36 atoms, 16 k-points, bands at 7 k-points, spin-polarised): 5.4 min on 32 vCPUs (Intel Xeon)."]}}